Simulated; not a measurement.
{"formula": "CsK3Na2Sb2", "space_group": "P3m1", "property": "effective masses", "method": {"name": "r²SCAN+rVV10 without spin–orbit coupling or phonons, as the bare bands' conductivity masses, averaged over each edge's carriers at 300 K", "program": "The DFT code and BoltzTraP2 26.3.1", "known_error": "In our tests against HSE06 with spin–orbit coupling, r²SCAN's mean masses were 8% off for the electrons of 12 semiconductors and 13% off for the holes of nine, which were mostly too light."}, "notes": ["A carrier's mass is the harmonic mean over directions.", "The distance to the next band is the least at one k-point, among the states within 0.1 eV of the edge.", "Spin–orbit coupling on its heavy atoms can change the masses markedly.", "Spin–orbit coupling splits a degenerate valence top, and can make the holes' density-of-states mass lighter.", "The remaining notes are on the crystal's structure and ground state.", "Without spin–orbit coupling, a narrow gap in r²SCAN+rVV10 of a compound of Sb, Te, Hg or Tl can be too wide as well as too narrow.", "With spin–orbit coupling a gap in r²SCAN+rVV10 is usually too narrow, so it needn't be nearer the real one than the gap without."], "values": {"electron_mass_mₑ": 0.18, "electron_masses_by_direction_mₑ": {"in the ab plane": 0.17, "along c": 0.21}, "electron_density_of_states_mass_mₑ": 0.17, "effective_density_of_conduction_states_at_300_K_per_cm3": 1.8e+18, "conduction_bottom_at": "Γ", "distance_to_the_next_conduction_band_eV": 1.78, "hole_mass_mₑ": 2.6, "hole_masses_by_direction_mₑ": {"in the ab plane": 2.1, "along c": 5.2}, "hole_density_of_states_mass_mₑ": 3.9, "effective_density_of_valence_states_at_300_K_per_cm3": 2e+20, "valence_top_at": "Γ", "distance_to_the_next_valence_band_eV": 0.0}, "structure": {"cell": {"a": 5.624, "c": 11.394}, "sites": [["Cs", "1a", 0, 0, 0], ["K", "1a", 0, 0, 0.3316], ["K", "1b", "1/3", "2/3", 0.4974], ["K", "1b", "1/3", "2/3", 0.8169], ["Na", "1c", "2/3", "1/3", 0.1867], ["Na", "1c", "2/3", "1/3", 0.6515], ["Sb", "1a", 0, 0, 0.6549], ["Sb", "1b", "1/3", "2/3", 0.1791]], "relaxed_in": "r²SCAN+rVV10", "starting_structure": "a calculated one from the Open Quantum Materials Database"}, "ground_state": {"method": "r²SCAN+rVV10", "program": "dft", "energy_above_hull_meV_per_atom": 25, "magnetic_order": "none"}, "notes_on_the_results": {"notes": ["Two bands meet at the valence top, to within 5 meV."]}, "run_times": {"this_property": ["r²SCAN+rVV10 single point with band energies (8 atoms, 108 k-points, bands at 31 k-points): 30 s on 4 vCPUs (Intel Xeon).", "r²SCAN+rVV10 single point with band energies, 5 runs (8 atoms, 108 k-points): from 11 s (bands at 182 k-points) to 37 s (bands at 320 k-points) on 16 vCPUs (Intel Xeon), summing to 98 s.", "BoltzTraP2, band interpolation and Boltzmann transport (8 atoms, 6 bands, 407 irreducible k-points): 13 s on 4 vCPUs (AMD EPYC).", "Together these used 29 vCPU-minutes."]}}